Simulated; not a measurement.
{"formula": "Tl2BaGeBr6", "space_group": "P2_1/c", "property": "relaxed structure and formation energy", "method": {"name": "r²SCAN+rVV10", "program": "our DFT code"}, "notes": ["The values with spin–orbit coupling rest on a further run, with no atom moved. All the others leave it out. In our tests on six compounds, our DFT code and VASP differed by 0.01 eV per atom on average in the coupling's effect on the formation energy.", "The hull is built from a list of measured and predicted phases of these elements, in the same method. Most of those were relaxed by a learned potential and then loosely by DFT, which in a few left the potential's cell as it was.", "Without spin–orbit coupling, which lowers free atoms of Tl, Pb, Bi and Po, the cohesive energy is too high.", "A label such as Br1 counts that element's sites, in the structure's order.", "Our list of phases has no other structure of this formula, so none was compared.", "Without spin–orbit coupling, the gap in r²SCAN+rVV10 of a halide of Tl or Pb is typically about 10% too narrow.", "With spin–orbit coupling a gap in r²SCAN+rVV10 is usually too narrow, so it needn't be nearer the real one than the gap without."], "values": {"formation_energy_eV_per_atom": -1.264, "energy_above_hull_meV_per_atom": 69, "cohesive_energy_eV_per_atom": 3.25, "band_gap_eV": 3.26, "gap_is_direct": false, "least_direct_gap_eV": 3.36, "density_g_per_cm3": 5.34, "volume_Å3_per_atom": 34.14, "magnetic_order": "none", "formation_energy_with_spin_orbit_eV_per_atom": -1.227, "band_gap_with_spin_orbit_eV": 3.04, "least_direct_gap_with_spin_orbit_eV": 3.18, "dimensions_of_bonding": 3, "is_polar": false, "nearest_neighbours_Å": {"Ge–Br": 2.8, "Ba–Br": 3.17, "Tl–Br": 3.22}, "neighbours": {"Tl": "8 Br at 3.22 to 3.87 Å [1 more Br at 4.48 Å]", "Ba": "6 Br (2 at 3.17, 2 at 3.18 and 2 at 3.19 Å) [BaBr₆ octahedron, angles 84 to 96°]", "Ge": "6 Br (4 at 2.80 and 2 at 2.81 Å) [GeBr₆ octahedron, angles 86 to 94°]", "Br1": "1 Ge at 2.80 Å, 1 Ba at 3.17 Å and 2 Tl at 3.22 and 3.30 Å", "Br2": "1 Ge at 2.80 Å, 1 Ba at 3.18 Å and 2 Tl at 3.24 and 3.53 Å", "Br3": "1 Ge at 2.81 Å, 1 Ba at 3.19 Å and 3 Tl (1 at 3.32, 1 at 3.51 and 1 at 3.83 Å)"}, "lowest_mixture_of_other_formulas": [{"formula": "TlGeBr3", "space_group": "P2_12_12_1", "share_of_atoms": 0.5, "formation_energy_eV_per_atom": -0.75, "structure_is_by_analogy": true}, {"formula": "BaBr2", "space_group": "Pnma", "share_of_atoms": 0.3, "formation_energy_eV_per_atom": -2.556, "structure_is_from": "the Materials Project"}, {"formula": "TlBr", "space_group": "Pm-3m", "share_of_atoms": 0.2, "formation_energy_eV_per_atom": -0.954, "structure_is_from": "the Materials Project"}], "energy_above_that_mixture_meV_per_atom": 69}, "structure": {"cell": {"a": 7.289, "b": 8.404, "c": 13.316, "beta": 123.16}, "sites": [["Tl", "4e", 0.3011, 0.1005, 0.7537], ["Ba", "2a", 0, 0, 0], ["Ge", "2d", 0.5, 0, 0.5], ["Br", "4e", 0.1294, 0.0425, 0.2681], ["Br", "4e", 0.2336, 0.6622, 0.0576], ["Br", "4e", 0.4227, 0.2012, 0.0651]], "relaxed_in": "r²SCAN+rVV10", "before_relaxation": {"source": "a calculated one from the Alexandria database", "space_group": "P2_1/c", "cell": {"a": 7.852, "b": 8.333, "c": 13.687, "beta": 123.52}, "sites": [["Tl", "4e", 0.2901, 0.0822, 0.759], ["Ba", "2a", 0, 0, 0], ["Ge", "2d", 0.5, 0, 0.5], ["Br", "4e", 0.1418, 0.0385, 0.2701], ["Br", "4e", 0.2711, 0.6782, 0.0654], ["Br", "4e", 0.396, 0.2084, 0.0636]]}}, "notes_on_the_results": {"notes": ["DFT reaches this structure both by itself and after a learned potential has taken the relaxation's first steps. No distortion of lower symmetry was looked for, except any that an order of spins or orbitals brings, so the crystal may be unstable against one.", "Through its 8 Br, Tl shares faces with 1 Ba and 1 Ge, edges with 4 Tl, 2 Ba and 2 Ge, and corners with 6 Tl, 1 Ba and 1 Ge. Through its 6 Br, Ba shares faces with 2 Tl, edges with 4 Tl, and corners with 2 Tl and 6 Ge. Through its 6 Br, Ge shares faces with 2 Tl, edges with 4 Tl, and corners with 2 Tl and 6 Ba.", "The formation energy is relative to hcp Tl, bcc Ba, diamond Ge and solid Br₂.", "No moments survive from a start with parallel spins.", "The band gap is indirect, from the zone-boundary point k = (0, 0.5, 0.5) to the zone-boundary point k = (0.5, 0, 0). The least direct gap lies at the zone-boundary point k = (0.5, 0, 0). Here k is in the reciprocal axes of the conventional cell."], "on_the_method": {"known_error": "On compounds with a large volume per atom in our tests, it missed measured formation enthalpies by 0.06 eV per atom and volumes by 1.7% on average. Its competing phases and elements may have used any of our builds. Put on one zero, their energies agreed within 0.13 meV per atom in nine of ten, but about one magnetic run in fifty ended in another state."}}, "run_times": {"relaxation_and_ground_state": ["The learned potential PET-MAD, first guess at the structure, which DFT may not use (20 atoms): 20 s on 4 vCPUs (AMD EPYC).", "Our DFT code, r²SCAN+rVV10 single point, 2 runs (20 atoms, 18 k-points, spin-polarised): 11 to 13 s each on 16 vCPUs (Intel Xeon).", "Our DFT code, r²SCAN+rVV10 single point (20 atoms, 12 k-points): 17 s on 4 vCPUs (Intel Xeon).", "Our DFT code, r²SCAN+rVV10 relaxation, 4 runs (20 atoms): from 11 s (8 k-points, 5 steps) to 16 s (60 k-points, 2 steps) on 16 vCPUs (Intel Xeon), summing to 50 s.", "Our DFT code, r²SCAN+rVV10 single point with band energies, 3 runs (20 atoms, 18 k-points): from 8 s (bands at 20 k-points) to 27 s (bands at 47 k-points) on 16 vCPUs, summing to 56 s.", "Our DFT code, r²SCAN+rVV10+SOC single point with band energies, 2 runs (20 atoms, 12 k-points): 19 s (bands at 14 k-points) and 39 s (with a search for the band edges over many further k-points) on 16 vCPUs (Intel Xeon).", "Together these used 53 vCPU-minutes."]}}